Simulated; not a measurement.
{"formula": "K3Ce2ZrSe6", "space_group": "C2/m", "property": "effective masses", "method": {"name": "r²SCAN+rVV10 without spin–orbit coupling or phonons, as the bare bands' conductivity masses, averaged over each edge's carriers at 300 K", "program": "The DFT code and BoltzTraP2 26.3.1", "known_error": "We have no test on magnets or on bands as narrow as its holes', whose masses depend strongly on the functional, and whose real carriers often hop as small polarons."}, "notes": ["A carrier's mass is the harmonic mean over directions.", "The distance to the next band is the least at one k-point, among the states within 0.1 eV of the edge.", "The moments are held in their order, which a real crystal may have lost at 300 K. Another order, even of nearly the same energy, can halve or double a heavy mass.", "The remaining notes are on the crystal's structure and ground state.", "r²SCAN leaves the 4f electron of trivalent Ce at the Fermi level, which can make an insulator a metal. A partly filled 4f shell has several states in r²SCAN, and a calculation can end in one that is up to 0.1 eV per atom above the lowest.", "Beside the open 4f shell of trivalent Ce, Eu or Yb, the gap in r²SCAN+rVV10 usually opens at the 4f levels, and was 4 to 8 times too narrow in our tests on five oxides.", "r²SCAN+rVV10 can choose the wrong magnetic order, or give one to a crystal that really has none."], "caution": "Some of these results are doubtful; see the notes after them.", "structure": {"cell": {"a": 7.378, "b": 12.601, "c": 7.943, "beta": 107.51}, "sites": [["K", "2a", 0, 0, 0], ["K", "4g", 0, 0.3304, 0], ["Ce", "4h", 0, 0.1707, 0.5], ["Zr", "2d", 0, 0.5, 0.5], ["Se", "4i", 0.2584, 0, 0.706], ["Se", "8j", 0.2304, 0.343, 0.7123]], "relaxed_in": "r²SCAN+rVV10", "starting_structure": "a calculated one from the Alexandria database"}, "values": {"electron_mass_mₑ": 0.86, "electron_masses_by_direction_mₑ": {"at 17° from [10−1]": 0.65, "along b": 1.0, "at 12° from [101]": 1.1}, "electron_density_of_states_mass_mₑ": 1.5, "effective_density_of_conduction_states_at_300_K_per_cm3": 4.5e+19, "distance_to_the_next_conduction_band_of_its_spin_eV": 0.11, "hole_mass_mₑ": 5.2, "hole_masses_by_direction_mₑ": {"along b": 2.3, "at 9° from [101]": 9.8, "at 13° from [10−1]": 29}, "hole_density_of_states_mass_mₑ": 9.5, "effective_density_of_valence_states_at_300_K_per_cm3": 7.4e+20, "distance_to_the_next_valence_band_of_its_spin_eV": 0.27}, "ground_state": {"method": "r²SCAN+rVV10", "program": "dft", "energy_above_hull_meV_per_atom": 36, "magnetic_order": "antiferromagnetic"}, "notes_on_the_results": {"notes": ["The gap of these bands, 0.15 eV, is well under HSE06's, 0.61, so their edges may be other states than the real ones, or have other shapes.", "The conduction band may be cerium's 4f, which r²SCAN misplaces.", "The magnetic cell is twice as large as the crystal's primitive cell. That folds the bands, so the next band can be the same one, brought from another wavevector."]}, "run_times": {"this_property": ["r²SCAN+rVV10 single point with band energies, 7 runs (24 atoms, 144 k-points, spin-polarised): from 4.5 min (bands at 191 k-points) to 14 min (bands at 320 k-points) on 16 vCPUs, summing to 64 min.", "BoltzTraP2, band interpolation and Boltzmann transport (24 atoms, 16 bands, 502 irreducible k-points): 14 s on 4 vCPUs (AMD EPYC).", "Together these used 17 vCPU-hours."]}}